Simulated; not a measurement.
{"formula": "Cu3Sn(PO4)4", "space_group": "Pm", "property": "orbital make-up of the electronic states", "method": {"name": "r²SCAN, with Löwdin's projections of the states", "program": "our DFT code", "known_error": "In our tests on 61 crystals, our DFT code and VASP agreed within 0.05 eV on a centre and 1 point on a share nine times in ten, but another choice of orbitals often changes a share by 10 to 60% of itself, and typically moves a centre by 0.1 eV, or by 0.3 for an early metal's d and 0.7 for a metal's p."}, "notes": ["Our DFT code projects the states on free atoms' orbitals, made orthogonal by Löwdin's method, and our own script averages over energy, so counts and shares are approximate.", "A shell's centre is the mean energy of the middle 80% of its filled states, over all its element's atoms, and its marks are the means around their 10% and 90% points. Its count includes its share of the bonds, so a formally empty shell has one too.", "What a shell has below the lowest energy that is counted, as in the 2s bands of N, O and F, is left out, so its count can be short.", "Energies are from the valence-band top, and states are counted down to −12 eV, or −17 for Sn 5s. A shell may have gaps between its marks, so its centre is a mean and needn't be a level. Weight in a distant band can pull a mark far out, and the centre too.", "The shares of the highest filled and the lowest empty state are means over any states that are degenerate with them. Those within 0.3 eV can differ, since a flatter band nearby can outweigh that state.", "The rest of the states lies in shells that aren't named, such as most elements' outer s, or in no orbital, as between the atoms. Most metals' empty p shells aren't projected on, so their neighbours' counts and shares take in part of that weight.", "These states are calculated without spin–orbit coupling, which would split Sn 5p.", "The remaining notes are on the crystal's structure and ground state.", "r²SCAN can choose the wrong magnetic order, or give one to a crystal that really has none."], "caution": "The crystal's structure or ground state is in some doubt; see the notes after the results.", "structure": {"cell": {"a": 5.027, "b": 5.987, "c": 9.917, "beta": 92.35}, "sites": [["Cu", "1a", 0, 0, 0], ["Cu", "1a", 0.243, 0, 0.4977], ["Cu", "1b", 0.5023, 0.5, 0.8861], ["Sn", "1b", 0.8362, 0.5, 0.403], ["P", "1a", 0.4342, 0, 0.8051], ["P", "1a", 0.8019, 0, 0.2883], ["P", "1b", 0.2995, 0.5, 0.59], ["P", "1b", 0.961, 0.5, 0.0789], ["O", "1a", 0.0993, 0, 0.3221], ["O", "1a", 0.1347, 0, 0.8309], ["O", "1a", 0.4632, 0, 0.6527], ["O", "1a", 0.76, 0, 0.1345], ["O", "1b", 0.031, 0.5, 0.2321], ["O", "1b", 0.2631, 0.5, 0.7407], ["O", "1b", 0.5934, 0.5, 0.5608], ["O", "1b", 0.6564, 0.5, 0.0583], ["O", "2c", 0.0946, 0.299, 0.0132], ["O", "2c", 0.1354, 0.3084, 0.5175], ["O", "2c", 0.5842, 0.2, 0.8712], ["O", "2c", 0.6602, 0.2052, 0.3507]], "relaxed_in": "r²SCAN", "starting_structure": "a calculated one from the Materials Project"}, "values": {"filled_shells": {"Cu 3d": {"electrons_per_atom": 9.1, "centre_eV": -2.4, "lower_mark_eV": -5.3, "upper_mark_eV": -0.8}, "Sn 5s": {"electrons_per_atom": 0.6, "centre_eV": -8.87, "lower_mark_eV": -10.3, "upper_mark_eV": -4.9}, "Sn 5p": {"electrons_per_atom": 0.9, "centre_eV": -6.24, "lower_mark_eV": -8.9, "upper_mark_eV": -3.3}, "P 3p": {"electrons_per_atom": 1.0, "centre_eV": -5.73, "lower_mark_eV": -7.2, "upper_mark_eV": -2.7}, "O 2p": {"electrons_per_atom": 5.0, "centre_eV": -3.59, "lower_mark_eV": -7.3, "upper_mark_eV": -0.9}}, "shares_within_0.3_eV_of_the_valence_band_top_percent": {"O 2p": 65, "Cu 3d": 31, "P 3p": 1, "the rest": 4}, "shares_within_0.3_eV_of_the_conduction_band_bottom_percent": {"O 2p": 50, "Cu 3d": 42, "P 3p": 1, "the rest": 6}, "shares_of_the_highest_filled_state_percent": {"O 2p": 59, "Cu 3d": 36, "P 3p": 1, "the rest": 4}, "shares_of_the_lowest_empty_state_percent": {"Cu 3d": 46, "O 2p": 45, "P 3p": 1, "the rest": 7}}, "ground_state": {"method": "r²SCAN", "program": "our DFT code", "energy_above_hull_meV_per_atom": 80, "magnetic_order": "antiferromagnetic"}, "notes_on_the_results": {"notes": ["The remaining notes are on the crystal's structure and ground state.", "Without a U, the gap in r²SCAN of a compound with moments on an open d shell can be several times too narrow."]}, "run_times": {"this_property": ["Our DFT code, r²SCAN single point with density of states (48 atoms, 54 k-points, 330-point k-mesh for the density of states, spin-polarised): 15 min on 16 vCPUs (AMD EPYC)."]}}